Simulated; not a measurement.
{"formula": "Cd3ZnSe4", "space_group": "P-43m", "property": "orbital make-up of the electronic states", "method": {"name": "r²SCAN+rVV10, with Löwdin's projections of the states", "program": "our DFT code", "known_error": "In our tests on 61 crystals, our DFT code and VASP agreed within 0.05 eV on a centre and 1 point on a share nine times in ten, but another choice of orbitals often changes a share by 10 to 60% of itself, and typically moves a centre by 0.1 eV, or by 0.3 for an early metal's d and 0.7 for a metal's p."}, "notes": ["Our DFT code projects the states on free atoms' orbitals, made orthogonal by Löwdin's method, and our own script averages over energy, so counts and shares are approximate.", "A shell's centre is the mean energy of the middle 80% of its filled states, over all its element's atoms, and its marks are the means around their 10% and 90% points. Its count includes its share of the bonds, so a formally empty shell has one too.", "In our tests against measurement (in arXiv:1505.05245 and arXiv:2007.11150), r²SCAN put the d states of Zn and Cd 1.6 to 3.2 eV too high.", "Energies are from the valence-band top, and states are counted down to −17 eV. A shell may have gaps between its marks, so its centre is a mean and needn't be a level. Weight in a distant band can pull a mark far out, and the centre too.", "The shares of the highest filled and the lowest empty state are means over any states that are degenerate with them. Those within 0.3 eV can differ, since a flatter band nearby can outweigh that state.", "These states are calculated without spin–orbit coupling, which would split Se 4p.", "The remaining notes are on the crystal's structure and ground state.", "The gap in r²SCAN+rVV10 is typically 20 to 30% too narrow, by our tests."], "caution": "Some of these results are doubtful; see the notes after them.", "values": {"filled_shells": {"Cd 4d": {"electrons_per_atom": 10.0, "centre_eV": -7.87, "lower_mark_eV": -8.1, "upper_mark_eV": -7.6}, "Zn 3d": {"electrons_per_atom": 10.0, "centre_eV": -6.26, "lower_mark_eV": -6.4, "upper_mark_eV": -6.0}, "Se 4p": {"electrons_per_atom": 5.2, "centre_eV": -2.11, "lower_mark_eV": -4.8, "upper_mark_eV": -0.6}}, "shares_within_0.3_eV_of_the_valence_band_top_percent": {"Se 4p": 92, "Cd 4d": 5, "Zn 3d": 2, "the rest": 2}, "shares_within_0.3_eV_of_the_conduction_band_bottom_percent": {"Se 4p": 9, "the rest": 90}, "shares_of_the_highest_filled_state_percent": {"Se 4p": 92, "Cd 4d": 5, "Zn 3d": 2, "the rest": 1}, "shares_of_the_lowest_empty_state_percent": {"the rest": 100}}, "structure": {"cell": {"a": 5.984}, "sites": [["Cd", "3c", 0, 0.5, 0.5], ["Zn", "1a", 0, 0, 0], ["Se", "4e", 0.2375, 0.2375, 0.2375]], "relaxed_in": "r²SCAN+rVV10", "starting_structure": "a calculated one from the Materials Project"}, "ground_state": {"method": "r²SCAN+rVV10", "program": "our DFT code", "energy_above_hull_meV_per_atom": 9, "magnetic_order": "none"}, "notes_on_the_results": {"notes": ["At the conduction-band bottom the band is so light that few k-points lie near it, so the shares within 0.3 eV of it may be off by 10 points.", "The rest of the states lies in shells that aren't named, such as most elements' outer s, or in no orbital, as between the atoms. At the conduction-band bottom it is so large that the named shells are a poor description. Most metals' empty p shells aren't projected on, so their neighbours' counts and shares take in part of that weight."]}, "run_times": {"this_property": ["Our DFT code, r²SCAN+rVV10 single point with density of states (8 atoms, 5×5×5 k-mesh, 10×10×10 k-mesh for the density of states): 13 s on 16 vCPUs (AMD EPYC)."]}}